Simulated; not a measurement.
{"formula": "Ge5Te4S", "space_group": "Imm2", "property": "surface energy and band edges", "of": {"face": "(0 1 0)", "terminations": ["Te, with Ge at 0.13 Å beneath it as cut", "GeTe, with GeTe at 2.98 Å beneath it as cut"]}, "method": {"name": "r²SCAN+rVV10 on a slab, with HSE06 for the band edges that are marked so", "program": "dft", "known_error": "In our tests on ten faces, ionisation energies were on average 0.4 eV off in HSE06 and 0.8 in r²SCAN, and up to 1.1 and 1.7 too low (MgO), and seven faces' affinities 0.3 and 0.4 eV off on average, and up to 0.9 and 1.2; the surface energy is untested."}, "notes": ["The cut breaks 11.3 Ge–Te (2.96 to 3.03 Å) bonds per nm², for the two new faces together.", "The slab's two sides differ, so its energy and stress are their means, and any pair of numbers is in the order of the terminations.", "The slab is bare and stoichiometric. A learned potential (PET-OMat) chose its cut and starting positions, from which r²SCAN+rVV10 relaxed it, with its middle held. A reconstruction may have been missed.", "The values leave out spin–orbit coupling."], "caution": "The crystal's structure or ground state is in some doubt; see the notes after the results.", "values": {"mean_surface_energy_J_per_m2": 0.31, "ionisation_energy_eV": [4.41, 4.36], "electron_affinity_eV": [4.09, 4.03], "ionisation_energy_hse06_eV": [4.49, 4.41], "electron_affinity_hse06_eV": [3.94, 3.87], "mean_tensile_surface_stress_averaged_over_directions_N_per_m": -0.2, "outer_atoms_move_out_from_slab_middle_A": [{"Te": 0.08}, {"Ge": -0.16, "Te": -0.01}]}, "structure": {"cell": {"a": 4.07, "b": 29.217, "c": 4.345}, "sites": [["Ge", "2a", 0, 0, 0], ["Ge", "4d", 0, 0.2, 0.0633], ["Ge", "4d", 0, 0.4055, 0.0676], ["Te", "4d", 0, 0.099, 0.1328], ["Te", "4d", 0, 0.3021, 0.1307], ["S", "2b", 0, 0.5, 0.1501]], "relaxed_in": "r²SCAN+rVV10", "starting_structure": "a calculated one from the Alexandria database", "slab": {"atoms": 20, "thickness_A": 29.2, "surface_cell": {"a": 4.07, "b": 4.34, "gamma": 90.0}}}, "ground_state": {"method": "r²SCAN+rVV10", "program": "dft", "energy_above_hull_meV_per_atom": 73, "magnetic_order": "none"}, "notes_on_the_results": {"notes": ["Another cut of this face gives 0.23 J/m², as the mean of its two sides.", "Another cut of this face gives 0.33 J/m².", "The remaining notes are on the crystal's structure and ground state.", "In r²SCAN+rVV10, a gap as narrow as this crystal's is often half the real one, or less."]}, "run_times": {"this_property": ["The learned potential PET-OMat, first guess at the structure, which DFT may not use (10 atoms): 8 s on 4 vCPUs (Intel Xeon).", "The learned potential PET-OMat, screening and relaxations of candidate slabs, 5 runs (at most 128 atoms): from 59 s (1 face) to 4.4 min (14 faces) on 16 vCPUs (AMD EPYC), summing to 11 min.", "r²SCAN+rVV10 single point, 25 runs: from 11 s (10 atoms, 119 k-points) to 8.2 min (120 atoms, 20 k-points, cell with vacuum) on 16 vCPUs (AMD EPYC), summing to 42 min.", "r²SCAN+rVV10 single point, 5 runs (10 atoms): from 10 s (16 k-points, cell with vacuum) to 33 s (120 k-points) on 4 vCPUs (AMD EPYC), summing to 86 s.", "r²SCAN+rVV10 single point, 6 runs: from 12 s (10 atoms, 49 k-points, cell with vacuum) to 1.9 min (10 atoms, 120 k-points) on 4 vCPUs, summing to 5.7 min.", "r²SCAN+rVV10 relaxation in a fixed cell, 2 runs (10 atoms, 36 k-points, cell with vacuum): 27 s (8 steps) and 44 s (6 steps) on 4 vCPUs.", "r²SCAN+rVV10 relaxation in a fixed cell, 6 runs (cell with vacuum): from 12 s (10 atoms, 36 k-points, 6 steps) to 2.1 min (90 atoms, 6 k-points, 8 steps) on 16 vCPUs (AMD EPYC), summing to 4.8 min.", "r²SCAN+rVV10 single point with band energies, 4 runs (cell with vacuum): from 29 s (20 atoms, 49 k-points, bands at 39 k-points) to 3.4 min (90 atoms, 7 k-points, bands at 15 k-points) on 16 vCPUs (AMD EPYC), summing to 4.9 min.", "r²SCAN+rVV10 single point with band energies (10 atoms, 81 k-points, bands at 1 k-point): 13 s on 4 vCPUs (AMD EPYC).", "HSE06 single point with band energies (10 atoms, 81 k-points, bands at 6 k-points): 3.6 min on 16 vCPUs (Intel Xeon).", "HSE06 single point, 4 runs (cell with vacuum): from 18 s (10 atoms, 16 k-points) to 4.4 min (60 atoms, 4 k-points) on 16 vCPUs (AMD EPYC), summing to 5.5 min.", "Together these used 20 vCPU-hours.", "These runs were for 10 cuts of its faces together."]}}